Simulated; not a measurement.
{"formula": "SrLaCuSe3", "space_group": "Pnma", "property": "relaxed structure and formation energy", "method": {"name": "r²SCAN+rVV10", "program": "dft"}, "notes": ["A learned potential took the relaxation's first steps, and DFT finished it. No distortion of lower symmetry was looked for, except any that an order of spins or orbitals brings, so the crystal may be unstable against one.", "The hull is built from a list of measured and predicted phases of these elements, in the same method. Most of those were relaxed by a learned potential and then loosely by DFT, which in a few left the potential's cell as it was.", "In our tests the cohesive energies of 22 transition metals missed by 0.4 eV per atom on average, and a compound carries its elements' errors in proportion.", "A label such as Se1 counts that element's sites, in the structure's order.", "The formation energy is relative to fcc Sr (ferromagnetic in r²SCAN+rVV10, unlike the real metal; the moments lower that metal by about 8 meV per Sr atom), double hcp La, fcc Cu and trigonal Se.", "The relaxed crystal is itself among the listed phases, one from the Materials Project.", "r²SCAN+rVV10 puts Cu's and Ag's filled d levels too high, so such a compound's gap is typically 0.6 to 1.1 eV too narrow, and can close."], "caution": "Some of these results are doubtful; see the notes after them.", "values": {"formation_energy_eV_per_atom": -1.832, "energy_above_hull_meV_per_atom": 12, "cohesive_energy_eV_per_atom": 4.9, "band_gap_eV": 0.58, "gap_is_direct": false, "least_direct_gap_eV": 0.65, "density_g_per_cm3": 5.86, "volume_Å3_per_atom": 24.9, "magnetic_order": "none", "dimensions_of_bonding": 3, "is_polar": false, "nearest_neighbours_Å": {"Cu–Se": 2.43, "La–Se": 3.06, "Sr–Se": 3.08}, "neighbours": {"Sr": "7 Se at 3.08 to 3.30 Å", "La": "7 Se at 3.06 to 3.13 Å and 2 Cu at 3.46 Å [1 more Se at 4.02 Å]", "Cu": "4 Se (2 at 2.43, 1 at 2.45 and 1 at 2.46 Å) and 2 La at 3.46 Å [CuSe₄ tetrahedron, angles 102 to 118°]", "Se1": "1 Cu at 2.45 Å, 2 La at 3.08 Å and 3 Sr (2 at 3.08 and 1 at 3.30 Å)", "Se2": "1 Cu at 2.46 Å, 4 La (2 at 3.06 and 2 at 3.13 Å) and 1 Sr at 3.20 Å", "Se3": "2 Cu at 2.43 Å (118° apart), 3 Sr (2 at 3.10 and 1 at 3.18 Å) and 1 La at 3.10 Å"}, "shortest_distances_of_other_pairs_Å": {"Sr–Cu": 3.54}, "lowest_mixture_of_other_formulas": [{"formula": "LaCuSe2", "space_group": "P2_1/c", "share_of_atoms": 0.667, "formation_energy_eV_per_atom": -1.548, "structure_is_from": "the Materials Project"}, {"formula": "SrSe", "space_group": "Fm-3m", "share_of_atoms": 0.333, "formation_energy_eV_per_atom": -2.388, "structure_is_from": "the Materials Project"}], "energy_above_that_mixture_meV_per_atom": -4}, "structure": {"cell": {"a": 8.546, "b": 4.159, "c": 16.811}, "sites": [["Sr", "4c", 0.2376, 0.25, 0.0341], ["La", "4c", 0.4106, 0.25, 0.787], ["Cu", "4c", 0.3758, 0.25, 0.3635], ["Se", "4c", 0.1136, 0.25, 0.4218], ["Se", "4c", 0.3166, 0.25, 0.2203], ["Se", "4c", 0.4892, 0.25, 0.607]], "relaxed_in": "r²SCAN+rVV10", "before_relaxation": {"source": "a calculated one from the Materials Project", "space_group": "Pnma", "cell": {"a": 8.618, "b": 4.189, "c": 16.936}, "sites": [["Sr", "4c", 0.2385, 0.25, 0.0348], ["La", "4c", 0.4065, 0.25, 0.7866], ["Cu", "4c", 0.3775, 0.25, 0.3653], ["Se", "4c", 0.1143, 0.25, 0.4214], ["Se", "4c", 0.3206, 0.25, 0.2207], ["Se", "4c", 0.4863, 0.25, 0.607]]}}, "notes_on_the_results": {"notes": ["With a gap as narrow as this crystal's, r²SCAN+rVV10 can put the wrong valley lowest, as it does in Ge.", "Through its 7 Se, Sr shares edges with 6 Sr, 5 La and 3 Cu, and corners with 3 La and 4 Cu. Through its 7 Se, La shares faces with 2 La, edges with 5 Sr, 2 La and 4 Cu, and corners with 3 Sr and 4 La. Through its 4 Se, Cu shares edges with 3 Sr and 4 La, and corners with 4 Sr and 2 Cu (Cu–Se–Cu 118°).", "The crystal lies 12 meV per atom above another structure of this formula, one built by analogy with a form of SrLaCuS₃, in space group Pnma too but with its atoms arranged differently. That structure has a formation energy of −1.844 eV per atom and 24.8 Å³ per atom, and is listed with 24 atoms in its primitive cell. On its own mesh of k-points, that structure's gap is 1.2 eV in r²SCAN+rVV10.", "No moments survive from a start with parallel spins.", "The band gap is indirect, from a point near k = (0.43, 0, 0) to Γ. The least direct gap lies at Γ. Here k is in the reciprocal axes of the conventional cell."], "on_the_method": {"known_error": "On compounds with a large volume per atom in our tests, it missed measured formation enthalpies by 0.06 eV per atom and volumes by 1.7% on average. Its competing phases and elements may have used any of our builds. Put on one zero, their energies agreed within 0.13 meV per atom in nine of ten, but about one magnetic run in fifty ended in another state."}}, "run_times": {"relaxation_and_ground_state": ["The learned potential PET-MAD, first guess at the structure, which DFT may not use (24 atoms): 12 s on 4 vCPUs (Intel Xeon).", "r²SCAN+rVV10 single point (24 atoms, 16 k-points, spin-polarised): 40 s on 4 vCPUs (Intel Xeon).", "r²SCAN+rVV10 single point, 2 runs (24 atoms): 26 s (80 k-points) and 35 s (96 k-points) on 16 vCPUs (Intel Xeon).", "r²SCAN+rVV10 relaxation (24 atoms, 36 k-points, 6 steps): 43 s on 16 vCPUs (Intel Xeon).", "r²SCAN+rVV10 single point with band energies, 3 runs (24 atoms, 36 k-points): from 12 s (bands at 7 k-points) to 40 s (bands at 65 k-points) on 16 vCPUs (Intel Xeon), summing to 76 s.", "Together these used 51 vCPU-minutes."]}}